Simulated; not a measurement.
{"material": "Cmcm BaCu₄S₃(011) on P4mm BaTiO₃(210)", "family": "junctions of semiconductors and insulators", "design": {"substrate": "BaTiO3", "film": "BaCu4S3", "fit": 1}, "method": "One abrupt interface between two stoichiometric slabs in vacuum, at 0 K, with the film strained to the substrate. Indices are on the axes of each space group's standard setting. Each crystal was relaxed beforehand in r²SCAN+rVV10 in VASP. The learned potential PET-MAD ranked its faces and endings, and with D3 chose the arrangement, and but for magnetic metals and some other magnets set the film's thinning and inner displacements and each slab's far face, which DFT holds as they are. r²SCAN+rVV10 in our DFT code (PAW, 480 eV, dipole correction) relaxed up to 6 Å on each side of the interface, and the same atoms of each slab alone, for up to three pairs of endings. The values are those of the pair with the highest work of separation less the cost of its two cuts, which is the potential's less what the bare slabs gain in DFT. Band edges are those of the unstrained bulk crystals in HSE06, plus any spin–orbit shift from r²SCAN in VASP, lined up by the atoms' potentials in each slab's middle, and followed to the interface along any field there.", "check_against_measurements": {"summary": "The valence offsets were compared with published measurements on 103 pairs, whatever face was measured, and the conduction offsets on 40, many of them derived from measured gaps. They were 0.91 and 0.93 eV off (root mean square). Half of the valence offsets were within 0.38 eV, but 19 missed by over 1 eV, and the worst by 3.9 eV. Sorted afterwards, those with a face that is said to be made neutral by a partly filled plane, or with a warning of a field, did no better than predicting no change, and those with a gap of over 6 eV were about 1.2 eV off. The work and the dipole are unchecked. About a fifth of the library was added after this comparison: most of its magnets, ordered alloys and semimetals, every crystal of over 24 atoms, and those with Pr, Nd or a noble gas.", "properties": {"valence offset": {"bar": "missed, with a mean error in a change of 0.92 eV, against a bar of 0.35 and 1.76 for predicting no change", "least_change_taken_as_resolved": "0.95 eV"}, "conduction offset": {"bar": "missed, with a mean error in a change of 0.70 eV, against a bar of 0.35 and 1.42 for predicting no change", "least_change_taken_as_resolved": "0.95 eV"}}}, "known_limit": "Our DFT code often warns that a k-mesh, which is shifted off Γ, lacks the crystal's symmetry. For 107 bulk crystals with that warning, the HSE06 gaps were within 0.1 eV of VASP's. Its effect on the slabs is untested.", "warnings": ["Nothing tests how far the two crystals would react in time, or whether this interface could be grown. Other faces, endings or oxygen contents can give very different values."], "caution": "Some of these results are doubtful; see the notes after them.", "substrate": {"formula": "BaTiO3", "space_group": "P4mm", "lattice_lengths_A": [3.976, 3.976, 4.038], "face": "(210)", "cells_in_the_ending": 1, "outer_planes_before_relaxing": "BaO, TiO₂ at 0.9 Å, BaO at 1.8 Å, TiO₂ at 2.7 Å", "on_the_relaxed_bare_face": "each element's outermost atom lies at a depth of 0.0 Å for O, 0.2 Å for Ba and 1.0 Å for Ti", "hse06_gap_eV": 3.28, "r2scan_rvv10_gap_without_spin_orbit_coupling_eV": 2.21, "spin_orbit_coupling_included": true, "bare_ionisation_energy_eV": 5.13, "bare_electron_affinity_eV": 1.85}, "film": {"formula": "BaCu4S3", "space_group": "Cmcm", "lattice_lengths_A": [3.927, 14.27, 10.082], "face": "(011)", "cells_in_the_ending": 1, "outer_planes_before_relaxing": "S₂, Cu₃S at 0.7 Å, Cu at 1.1 Å, Ba₂ at 1.7 Å", "on_the_relaxed_bare_face": "each element's outermost atom lies at a depth of 0.0 Å for S, 0.1 Å for Cu and 1.4 Å for Ba", "note": "The lattice lengths are the unstrained crystal's, and the bare levels the strained film's.", "hse06_gap_eV": 0.87, "r2scan_rvv10_gap_without_spin_orbit_coupling_eV": 0.17, "spin_orbit_coupling_included": true, "bare_ionisation_energy_eV": 4.74, "bare_electron_affinity_eV": 3.87}, "fit": "1 cell of BaCu₄S₃(011) on 2 of BaTiO₃(210), with [100] along [001], in 71.8 Å² and 206 atoms; the film is strained by +2.8% and +1.8% in the plane and −1.6% along its normal", "values": {"valence_offset_eV": 2.63, "conduction_offset_eV": 0.21, "work_of_separation_J_per_m2": 1.08, "shortest_distance_across_A": 2.6, "interface_dipole_eV": 2.24, "alignment": "staggered (type II), with the lower conduction edge in BaTiO₃ and the higher valence edge in BaCu₄S₃"}, "standard_errors": {"valence_offset_eV": 0.2, "conduction_offset_eV": 0.2, "interface_dipole_eV": 0.2}, "definitions": {"valence_offset_eV": "The film's valence edge less the substrate's.", "conduction_offset_eV": "The film's conduction edge less the substrate's.", "work_of_separation_J_per_m2": "The energy to part the interface into two relaxed slabs, with the film still strained.", "shortest_distance_across_A": "The shortest distance between an atom of the substrate and one of the film.", "interface_dipole_eV": "How far joining raises the film's levels against the substrate's, from where a common vacuum level puts them.", "standard_errors": "Rough allowances for tied endings, a field in a slab, charge in r²SCAN's bands or a semimetal's gap on the k-mesh. They aren't statistical, and leave out the method's own error."}, "search": ["the learned potential PET-MAD, with D3's dispersion, relaxed 32 placings of 2 pairs of endings, and has a work of separation of 1.22 J/m² for this one", "BaTiO₃ ends, before relaxing and in one cell of its face, in BaO, TiO₂ at 0.9 Å, BaO at 1.8 Å, TiO₂ at 2.7 Å", "BaCu₄S₃ ends, before relaxing and in one cell of its face, in S₂, Cu₃S at 0.7 Å, Cu at 1.1 Å, Ba₂ at 1.7 Å"], "other_endings": ["in the same DFT with BaTiO₃ ending in TiO₂, BaO at 0.9 Å, TiO₂ at 1.8 Å, BaO at 2.7 Å, which ranks 0.12 J/m² behind: valence offset +1.92 eV, conduction offset −0.49 eV, dipole +0.29 eV and work of separation 0.95 J/m², with a bare ionisation energy of 6.37 eV for BaTiO₃ and Cu–O nearest across (its joined cell's furthest atom, of Cu, moved 0.91 Å; less sure, for a field in a slab and next to no gap in the joined cell)"], "bonding": "shortest distance across 2.60 Å (Ba–O, the film's atom first); contacts within 1.17 times their covalent radii and 0.7 Å of both atoms' shortest: Ba–O 8.4 per nm² at 2.60–2.91 Å, S–Ba 4.2 per nm² at 3.01–3.17 Å, Cu–Ba 5.6 per nm² at 3.20–3.77 Å", "structure": {"cell_A": [[4.038, 0.0, 0.0], [0.0, 17.782, 0.0], [0.0, 0.0, 57.6]], "symbols": "Ti O O Ba O Ti O O Ba O Ti O O Ba O Ti O O Ba O Ti O O Ba O Ti O O Ba O Ti O O Ba O Ti O O Ba O Ti O O Ba O Ti O O Ba O Ti O O Ba O Ti O O Ba O Ti O O Ba O Ti O O Ba O Ti O O Ba O Ti O O Ba O Ti O O Ba O Ti O O Ba O Ti O O Ba O Ti O O Ba O Ti O O Ba O Ti O O Ba O S S Cu Cu Cu S Cu Ba Ba Cu S Cu Cu Cu S S S S Cu Cu Cu S Cu Ba Ba Cu S Cu Cu Cu S S S S Cu Cu Cu S Cu Ba Ba Cu S Cu Cu Cu S S S S Cu Cu Cu S Cu Ba Ba Cu S Cu Cu Cu S S S S Cu Cu Cu S Cu Ba Ba Cu S Cu Cu Cu S S S S Cu Cu Cu S Cu Ba Ba Cu S Cu Cu Cu S S", "substrate_atoms": 110, "positions_from_the_learned_potential_A": [[2.06, 2.87, 7.35], [3.88, 2.6, 6.91], [2.0, 7.29, 7.36], [4.03, 17.7, 7.99], [1.98, 4.44, 8.09], [2.08, 6.33, 8.8], [3.95, 6.26, 9.03], [1.95, 1.78, 8.75], [0.0, 3.65, 9.93], [1.95, 8.06, 9.9], [2.09, 0.82, 10.83], [3.93, 0.91, 10.7], [1.97, 5.27, 10.85], [0.01, 7.05, 11.62], [1.96, 2.62, 11.62], [2.09, 4.45, 12.55], [3.95, 4.45, 12.55], [1.97, 0.0, 12.55], [0.01, 1.78, 13.44], [1.97, 6.22, 13.44], [2.09, 8.0, 14.33], [3.95, 8.0, 14.33], [1.97, 3.56, 14.33], [0.01, 5.33, 15.22], [1.97, 0.89, 15.22], [2.09, 2.67, 16.1], [3.95, 2.67, 16.1], [1.97, 7.11, 16.1], [0.01, 0.0, 16.99], [1.97, 4.45, 16.99], [2.09, 6.22, 17.88], [3.95, 6.22, 17.88], [1.97, 1.78, 17.88], [0.01, 3.56, 18.77], [1.97, 8.0, 18.77], [2.09, 0.89, 19.66], [3.95, 0.89, 19.66], [1.97, 5.33, 19.66], [0.01, 7.14, 20.54], [1.97, 2.68, 20.58], [2.1, 4.5, 21.39], [3.94, 4.43, 21.49], [1.97, 0.05, 21.43], [0.01, 1.73, 22.3], [1.95, 6.17, 22.29], [2.06, 7.94, 23.23], [3.96, 7.97, 23.14], [1.98, 3.54, 23.32], [0.01, 5.39, 24.3], [1.92, 0.8, 24.32], [2.06, 2.66, 24.89], [3.93, 2.42, 25.19], [1.98, 7.11, 24.83], [3.99, 17.6, 25.94], [1.9, 3.95, 26.16], [2.06, 11.76, 7.35], [3.88, 11.49, 6.91], [2.0, 16.18, 7.36], [4.03, 8.81, 7.99], [1.98, 13.33, 8.09], [2.08, 15.22, 8.8], [3.95, 15.15, 9.03], [1.95, 10.67, 8.75], [0.0, 12.54, 9.93], [1.95, 16.95, 9.9], [2.09, 9.71, 10.83], [3.93, 9.8, 10.7], [1.97, 14.16, 10.85], [0.01, 15.94, 11.62], [1.96, 11.52, 11.62], [2.09, 13.34, 12.55], [3.95, 13.34, 12.55], [1.97, 8.89, 12.55], [0.01, 10.67, 13.44], [1.97, 15.11, 13.44], [2.09, 16.89, 14.33], [3.95, 16.89, 14.33], [1.97, 12.45, 14.33], [0.01, 14.23, 15.22], [1.97, 9.78, 15.22], [2.09, 11.56, 16.1], [3.95, 11.56, 16.1], [1.97, 16.0, 16.1], [0.01, 8.89, 16.99], [1.97, 13.34, 16.99], [2.09, 15.11, 17.88], [3.95, 15.11, 17.88], [1.97, 10.67, 17.88], [0.01, 12.45, 18.77], [1.97, 16.89, 18.77], [2.09, 9.78, 19.66], [3.95, 9.78, 19.66], [1.97, 14.23, 19.66], [0.01, 16.04, 20.57], [1.97, 11.6, 20.58], [2.1, 13.37, 21.39], [3.94, 13.36, 21.49], [1.96, 8.93, 21.37], [0.01, 10.63, 22.29], [1.95, 15.1, 22.34], [2.05, 16.82, 23.31], [3.95, 16.89, 23.26], [1.98, 12.46, 23.28], [0.02, 14.22, 24.22], [1.96, 9.73, 24.13], [2.07, 11.57, 24.87], [3.95, 11.41, 25.07], [1.97, 16.01, 24.93], [0.0, 8.78, 25.74], [1.93, 12.91, 26.07], [1.71, 2.25, 50.68], [3.73, 16.48, 50.69], [1.71, 17.71, 50.61], [3.72, 9.38, 50.03], [1.7, 10.96, 49.6], [3.73, 11.58, 50.27], [3.73, 1.91, 49.87], [1.71, 14.55, 49.31], [1.71, 4.97, 48.96], [3.73, 17.32, 48.59], [3.73, 7.5, 48.96], [1.71, 8.56, 48.44], [3.72, 10.71, 48.0], [1.72, 1.41, 48.46], [3.73, 3.05, 47.52], [1.71, 17.2, 47.45], [3.73, 14.02, 46.85], [1.71, 10.33, 46.78], [3.73, 11.95, 46.0], [1.7, 2.87, 46.3], [3.72, 4.84, 46.04], [1.71, 5.97, 45.95], [1.71, 13.98, 45.75], [3.73, 8.28, 45.21], [3.73, 17.15, 45.13], [1.71, 11.44, 44.59], [1.71, 1.78, 44.35], [3.73, 2.85, 44.25], [1.71, 4.58, 44.15], [3.73, 13.49, 44.18], [1.71, 14.87, 43.6], [3.73, 11.3, 43.55], [1.71, 8.19, 42.74], [3.73, 4.62, 42.69], [1.71, 6.0, 42.13], [3.73, 14.9, 42.15], [1.7, 16.64, 42.05], [3.72, 17.72, 41.95], [3.73, 8.05, 41.7], [1.71, 2.35, 41.16], [1.71, 11.22, 41.08], [3.73, 5.51, 40.54], [3.73, 13.63, 40.3], [1.71, 14.71, 40.2], [3.72, 16.43, 40.1], [1.71, 7.56, 40.13], [3.73, 8.94, 39.55], [1.71, 5.37, 39.5], [3.73, 2.26, 38.69], [1.71, 16.47, 38.64], [3.73, 0.07, 38.08], [1.71, 8.97, 38.1], [3.72, 10.71, 38.0], [1.7, 11.79, 37.89], [1.71, 2.12, 37.65], [3.73, 14.2, 37.1], [3.73, 5.28, 37.03], [1.71, 17.36, 36.48], [1.71, 7.7, 36.24], [3.73, 8.78, 36.15], [1.71, 10.5, 36.05], [3.73, 1.62, 36.08], [1.71, 3.01, 35.5], [3.73, 17.22, 35.45], [1.71, 14.11, 34.64], [3.73, 10.54, 34.59], [1.71, 11.92, 34.03], [3.73, 3.04, 34.05], [1.7, 4.78, 33.94], [3.72, 5.86, 33.84], [3.73, 13.97, 33.6], [1.71, 8.27, 33.05], [1.71, 17.14, 32.98], [3.78, 11.49, 32.34], [3.67, 1.69, 32.15], [1.63, 2.81, 31.87], [3.31, 4.78, 31.9], [1.61, 13.57, 32.24], [3.88, 15.18, 31.5], [1.78, 11.61, 31.25], [3.73, 8.64, 30.93], [1.48, 4.74, 30.55], [0.09, 6.54, 30.35], [1.91, 14.94, 30.34], [3.98, 1.12, 29.91], [1.93, 1.41, 28.78], [1.23, 9.81, 29.82], [3.95, 3.63, 27.77], [3.98, 12.46, 27.76], [2.0, 6.21, 28.78], [1.92, 15.12, 28.07], [3.94, 15.65, 29.05], [1.92, 17.12, 28.87], [3.14, 8.51, 28.79], [1.99, 10.12, 27.74], [3.98, 6.6, 27.83]], "relaxed_positions_A": [[2.06, 2.87, 7.35], [3.88, 2.6, 6.91], [2.0, 7.29, 7.36], [4.03, 17.7, 7.99], [1.98, 4.44, 8.09], [2.08, 6.33, 8.8], [3.95, 6.26, 9.03], [1.95, 1.78, 8.75], [0.0, 3.65, 9.93], [1.95, 8.06, 9.9], [2.09, 0.82, 10.83], [3.93, 0.91, 10.7], [1.97, 5.27, 10.85], [0.01, 7.05, 11.62], [1.96, 2.62, 11.62], [2.09, 4.45, 12.55], [3.95, 4.45, 12.55], [1.97, 0.0, 12.55], [0.01, 1.78, 13.44], [1.97, 6.22, 13.44], [2.09, 8.0, 14.33], [3.95, 8.0, 14.33], [1.97, 3.56, 14.33], [0.01, 5.33, 15.22], [1.97, 0.89, 15.22], [2.09, 2.67, 16.1], [3.95, 2.67, 16.1], [1.97, 7.11, 16.1], [0.01, 0.0, 16.99], [1.97, 4.45, 16.99], [2.09, 6.22, 17.88], [3.95, 6.22, 17.88], [1.97, 1.78, 17.88], [0.01, 3.56, 18.77], [1.97, 8.0, 18.77], [2.09, 0.89, 19.66], [3.95, 0.89, 19.66], [1.97, 5.33, 19.66], [0.01, 7.14, 20.55], [1.96, 2.67, 20.57], [2.1, 4.49, 21.4], [3.94, 4.42, 21.49], [1.97, 0.04, 21.43], [0.0, 1.73, 22.31], [1.95, 6.17, 22.28], [2.06, 7.94, 23.23], [3.97, 7.96, 23.13], [1.98, 3.55, 23.31], [0.02, 5.38, 24.31], [1.92, 0.8, 24.3], [2.05, 2.65, 24.88], [3.92, 2.41, 25.17], [1.99, 7.09, 24.82], [4.01, 17.57, 25.9], [1.89, 3.92, 26.16], [2.06, 11.76, 7.35], [3.88, 11.49, 6.91], [2.0, 16.18, 7.36], [4.03, 8.81, 7.99], [1.98, 13.33, 8.09], [2.08, 15.22, 8.8], [3.95, 15.15, 9.03], [1.95, 10.67, 8.75], [0.0, 12.54, 9.93], [1.95, 16.95, 9.9], [2.09, 9.71, 10.83], [3.93, 9.8, 10.7], [1.97, 14.16, 10.85], [0.01, 15.94, 11.62], [1.96, 11.52, 11.62], [2.09, 13.34, 12.55], [3.95, 13.34, 12.55], [1.97, 8.89, 12.55], [0.01, 10.67, 13.44], [1.97, 15.11, 13.44], [2.09, 16.89, 14.33], [3.95, 16.89, 14.33], [1.97, 12.45, 14.33], [0.01, 14.23, 15.22], [1.97, 9.78, 15.22], [2.09, 11.56, 16.1], [3.95, 11.56, 16.1], [1.97, 16.0, 16.1], [0.01, 8.89, 16.99], [1.97, 13.34, 16.99], [2.09, 15.11, 17.88], [3.95, 15.11, 17.88], [1.97, 10.67, 17.88], [0.01, 12.45, 18.77], [1.97, 16.89, 18.77], [2.09, 9.78, 19.66], [3.95, 9.78, 19.66], [1.97, 14.23, 19.66], [0.01, 16.04, 20.57], [1.97, 11.6, 20.57], [2.1, 13.36, 21.4], [3.94, 13.35, 21.49], [1.97, 8.93, 21.37], [0.01, 10.62, 22.3], [1.95, 15.09, 22.33], [2.05, 16.81, 23.29], [3.95, 16.88, 23.24], [1.98, 12.46, 23.27], [0.02, 14.21, 24.24], [1.96, 9.71, 24.11], [2.07, 11.56, 24.87], [3.95, 11.41, 25.05], [1.97, 16.01, 24.92], [-0.0, 8.76, 25.74], [1.93, 12.92, 26.05], [1.71, 2.29, 50.71], [3.73, 16.52, 50.72], [1.71, 17.75, 50.65], [3.72, 9.43, 50.06], [1.7, 11.0, 49.63], [3.72, 11.62, 50.31], [3.73, 1.95, 49.91], [1.71, 14.59, 49.35], [1.71, 5.01, 49.0], [3.72, 17.36, 48.63], [3.72, 7.54, 49.0], [1.7, 8.6, 48.48], [3.72, 10.75, 48.04], [1.71, 1.45, 48.5], [3.72, 3.09, 47.56], [1.71, 17.24, 47.48], [3.72, 14.06, 46.89], [1.7, 10.37, 46.82], [3.72, 11.99, 46.04], [1.7, 2.91, 46.34], [3.72, 4.88, 46.07], [1.7, 6.01, 45.99], [1.7, 14.02, 45.79], [3.72, 8.32, 45.24], [3.72, 17.19, 45.17], [1.71, 11.48, 44.62], [1.7, 1.82, 44.38], [3.72, 2.89, 44.29], [1.7, 4.62, 44.19], [3.72, 13.53, 44.22], [1.7, 14.91, 43.64], [3.73, 11.34, 43.59], [1.7, 8.23, 42.78], [3.72, 4.66, 42.73], [1.71, 6.04, 42.16], [3.72, 14.94, 42.19], [1.7, 16.68, 42.08], [3.72, 17.76, 41.98], [3.72, 8.09, 41.74], [1.7, 2.39, 41.19], [1.71, 11.26, 41.12], [3.73, 5.55, 40.57], [3.72, 13.67, 40.33], [1.7, 14.75, 40.24], [3.72, 16.47, 40.14], [1.71, 7.6, 40.17], [3.72, 8.98, 39.59], [1.71, 5.41, 39.54], [3.72, 2.3, 38.72], [1.71, 16.51, 38.67], [3.73, 0.11, 38.11], [1.7, 9.01, 38.14], [3.72, 10.75, 38.03], [1.7, 11.83, 37.93], [1.7, 2.16, 37.69], [3.72, 14.25, 37.14], [3.72, 5.33, 37.07], [1.71, 17.4, 36.52], [1.7, 7.74, 36.28], [3.72, 8.82, 36.18], [1.7, 10.54, 36.09], [3.72, 1.66, 36.11], [1.7, 3.05, 35.54], [3.73, 17.26, 35.49], [1.7, 14.15, 34.67], [3.72, 10.58, 34.62], [1.71, 11.96, 34.06], [3.72, 3.08, 34.09], [1.7, 4.82, 33.98], [3.72, 5.9, 33.88], [3.72, 14.01, 33.64], [1.7, 8.31, 33.09], [1.71, 17.18, 33.02], [3.81, 11.53, 32.35], [3.67, 1.7, 32.18], [1.62, 2.88, 32.01], [3.24, 4.87, 31.94], [1.6, 13.56, 32.26], [3.88, 15.2, 31.53], [1.81, 11.65, 31.23], [3.74, 8.67, 30.94], [1.47, 4.73, 30.55], [0.12, 6.56, 30.37], [1.91, 14.99, 30.38], [3.95, 1.13, 29.97], [1.89, 1.4, 28.83], [1.27, 9.82, 29.85], [3.92, 3.65, 27.79], [3.98, 12.45, 27.77], [2.03, 6.24, 28.82], [1.9, 15.12, 28.07], [3.93, 15.65, 29.14], [1.91, 17.11, 28.9], [3.15, 8.55, 28.81], [1.98, 10.13, 27.72], [4.02, 6.62, 27.87]], "largest_force_eV_per_A": 0.046}, "notes_on_the_results": {"warnings": ["The slab of BaCu₄S₃ carries a field, by which its levels are put 0.21 eV higher at the interface than in its middle. The values are less sure for that.", "In r²SCAN's narrower gaps the two crystals' bands overlap, so charge that passes between them may make the offsets too small.", "The joined cell has rearranged, moving an atom of Cu in BaCu₄S₃ by 2.3 Å, and another search could end elsewhere.", "The calculated cell of BaCu₄S₃ differs in shape from its measured one by over 5%, so the fit and the strains may not be the real crystal's."]}, "run_times": ["structure search with the learned potential PET-MAD and D3 (206 atoms): 681 s on 16 vCPUs (AMD EPYC).", "r²SCAN+rVV10 potentials and edges of a bulk crystal in our DFT code, 2 runs (5 to 16 atoms): 7 s each on 16 vCPUs (AMD EPYC, Intel Xeon).", "HSE06 band edges of a bulk crystal in our DFT code, 2 runs (5 to 16 atoms): 11 to 14 s each on 16 vCPUs (AMD EPYC, Intel Xeon).", "r²SCAN+rVV10 relaxation of a slab in our DFT code, 5 runs (96 to 206 atoms): 187 to 3,708 s each on 16 vCPUs (Intel Xeon).", "r²SCAN+rVV10 single point of a slab in our DFT code, 5 runs (96 to 206 atoms): 87 to 1,052 s each on 16 vCPUs (AMD EPYC, Intel Xeon)."]}